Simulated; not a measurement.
{"formula": "CsAgTcCl6", "space_group": "P-31c", "property": "band gap", "method": {"name": "HSE06, without phonons or spin–orbit coupling", "program": "dft", "known_error": "In our one test on a magnet of a 4d or 5d metal HSE06's gap was about 2 eV wider than the measured one, and in 44 magnetic insulators of 3d metals it missed by 0.7 eV on average."}, "notes": ["Whether the gap is direct is judged in the zone of the magnetic cell, which is twice as large as the crystal's primitive cell and folds its bands.", "Excitations within a partly filled d shell can absorb light far below this gap.", "The remaining notes are on the crystal's structure and ground state.", "r²SCAN+rVV10 can choose the wrong magnetic order, or give one to a crystal that really has none."], "structure": {"cell": {"a": 6.713, "c": 14.93}, "sites": [["Cs", "2b", 0, 0, 0], ["Ag", "2c", "1/3", "2/3", 0.25], ["Tc", "2d", "2/3", "1/3", 0.25], ["Cl", "12i", 0.0408, 0.3863, 0.658]], "relaxed_in": "r²SCAN+rVV10", "starting_structure": "a calculated one from the Alexandria database"}, "values": {"band_gap_eV": 2.62, "gap_type": "direct", "least_direct_gap_eV": 2.62}, "ground_state": {"method": "r²SCAN+rVV10", "program": "dft", "energy_above_hull_meV_per_atom": 78, "band_gap_eV": 1.5, "magnetic_order": "antiferromagnetic"}, "run_times": {"this_property": ["HSE06 single point with band energies (36 atoms, 4 k-points, bands at 8 k-points, spin-polarised): 1.8 min on 32 vCPUs (AMD EPYC)."]}}